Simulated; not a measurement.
{"formula": "Y2Au3Al", "space_group": "Fmmm", "property": "orbital make-up of the electronic states", "method": {"name": "r²SCAN, with Löwdin's projections of the states", "program": "our DFT code", "known_error": "In our tests on 61 crystals, our DFT code and VASP agreed within 0.05 eV on a centre and 1 point on a share nine times in ten, but another choice of orbitals often changes a share by 10 to 60% of itself, and typically moves a centre by 0.1 eV, or by 0.3 for an early metal's d and 0.7 for a metal's p."}, "notes": ["Our DFT code projects the states on free atoms' orbitals, made orthogonal by Löwdin's method, and our own script averages over energy, so counts and shares are approximate.", "A shell's centre is the mean energy of the middle 80% of its filled states, over all its element's atoms, and its marks are the means around their 10% and 90% points. Its count includes its share of the bonds, so a formally empty shell has one too.", "Energies are from the Fermi level, and states are counted down to −12 eV, or −17 for Y 4d and Al 3p. A shell may have gaps between its marks, so its centre is a mean and needn't be a level. Weight in a distant band can pull a mark far out, and the centre too.", "Densities of states are of both spins, and are converged to about 5%, except beside narrow peaks and in dips. Those at the Fermi level are averaged over about 0.1 eV, so beside a steep edge they take in its tail.", "The rest of the states lies in shells that aren't named, such as most elements' outer s, or in no orbital, as between the atoms. Most metals' empty p shells aren't projected on, so their neighbours' counts and shares take in part of that weight.", "The d shell of Y is wide enough to take in part of the neighbours' states, so its weight in the filled states and at the Fermi level can be too high.", "These states are calculated without spin–orbit coupling, which would split Au 5d."], "values": {"filled_shells": {"Y 4d": {"electrons_per_atom": 2.1, "centre_eV": -2.63, "lower_mark_eV": -6.2, "upper_mark_eV": -0.2}, "Au 5d": {"electrons_per_atom": 9.6, "centre_eV": -4.95, "lower_mark_eV": -6.1, "upper_mark_eV": -3.7}, "Al 3p": {"electrons_per_atom": 2.5, "centre_eV": -2.75, "lower_mark_eV": -6.1, "upper_mark_eV": -0.3}}, "states_at_the_fermi_level_per_eV_per_atom": 0.62, "mean_states_per_eV_per_atom_in_ranges_from_the_fermi_level": {"−1.5 to 0 eV": 0.5, "−0.3 to 0 eV": 0.64, "0 to 0.3 eV": 0.51, "0 to 1.5 eV": 0.55}, "shares_at_the_fermi_level_percent": {"Y 4d": 49, "Al 3p": 20, "Au 5d": 7, "the rest": 24}, "states_at_the_fermi_level_per_eV_per_atom_of_its_element": {"Y 4d": 0.92, "Au 5d": 0.081, "Al 3p": 0.74}}, "structure": {"cell": {"a": 6.947, "b": 9.212, "c": 15.919}, "sites": [["Y", "8f", 0.25, 0.25, 0.25], ["Y", "8g", 0.2431, 0, 0], ["Au", "8i", 0, 0, 0.1732], ["Au", "16m", 0, 0.2365, 0.413], ["Al", "8i", 0, 0, 0.333]], "relaxed_in": "r²SCAN", "starting_structure": "a calculated one from the Alexandria database"}, "ground_state": {"method": "r²SCAN", "program": "our DFT code", "energy_above_hull_meV_per_atom": 56, "magnetic_order": "none"}, "notes_on_the_results": {"notes": ["Within 1.5 eV of the Fermi level the density of states, per eV and atom and averaged over about 0.1 eV, is highest (0.73) at +1.00 eV. Within 1.5 eV of the Fermi level it is lowest (0.26) at the lower end of that range."]}, "run_times": {"this_property": ["Our DFT code, r²SCAN single point with density of states (12 atoms, 7×7×7 k-mesh, 13×13×13 k-mesh for the density of states): 64 s on 16 vCPUs (Intel Xeon)."]}}